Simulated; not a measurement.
{"formula": "KHoZnSe3", "space_group": "Cmcm", "property": "effective masses", "method": {"name": "r²SCAN+rVV10 without spin–orbit coupling or phonons, as the bare bands' conductivity masses, averaged over each edge's carriers at 300 K", "program": "Our DFT code and BoltzTraP2 26.3.1", "known_error": "We have no test with 4f electrons in the core, and in our tests against HSE06 with spin–orbit coupling, r²SCAN's mean masses were 8% off for the electrons of 12 semiconductors and 13% off for the holes of nine, which were mostly too light."}, "notes": ["A carrier's mass is the harmonic mean over directions.", "The distance to the next band is the least at one k-point, among the states within 0.1 eV of the edge.", "Real 4f levels, which are left out, can lie within the gap, and then take the place of a band edge.", "Coordinates of k are in the reciprocal axes of the conventional cell.", "The remaining notes are on the crystal's structure and ground state.", "Ho is calculated as trivalent, with its 4f electrons held in the core, so their moment and levels are left out. Its PAW file is pslibrary's, regenerated with an added f projector that was set by agreement with VASP.", "The gap in r²SCAN+rVV10 is usually too narrow, but the 4f levels that are left out, above all Pr's and Tb's, can really lie inside a wide gap, and make the real one narrower still."], "structure": {"cell": {"a": 4.076, "b": 14.421, "c": 10.795}, "sites": [["K", "4c", 0, 0.2534, 0.25], ["Ho", "4a", 0, 0, 0], ["Zn", "4c", 0, 0.5381, 0.25], ["Se", "4c", 0, 0.934, 0.25], ["Se", "8f", 0, 0.3709, 0.5618]], "relaxed_in": "r²SCAN+rVV10", "starting_structure": "a calculated one from the Alexandria database"}, "values": {"electron_mass_mₑ": 0.55, "electron_masses_by_direction_mₑ": {"along a": 0.27, "along b": 1.1, "along c": 1.2}, "electron_density_of_states_mass_mₑ": 0.72, "effective_density_of_conduction_states_at_300_K_per_cm3": 1.5e+19, "conduction_bottom_at": "zone-boundary point k = (0, 1, 0)", "distance_to_the_next_conduction_band_eV": 0.32, "hole_mass_mₑ": 0.62, "hole_masses_by_direction_mₑ": {"along a": 0.25, "along b": 2.5, "along c": 2.7}, "hole_density_of_states_mass_mₑ": 1.1, "effective_density_of_valence_states_at_300_K_per_cm3": 2.8e+19, "valence_top_at": "Γ", "distance_to_the_next_valence_band_eV": 0.02}, "ground_state": {"method": "r²SCAN+rVV10", "program": "our DFT code", "energy_above_hull_meV_per_atom": 16, "magnetic_order_without_4f_moments": "none"}, "run_times": {"this_property": ["Our DFT code, r²SCAN+rVV10 single point with band energies, 6 runs (12 atoms, 48 k-points): from 5 s (bands at 42 k-points) to 28 s (bands at 320 k-points) on 16 vCPUs, summing to 1.9 min.", "BoltzTraP2, band interpolation and Boltzmann transport (12 atoms, 6 bands, 647 irreducible k-points): 18 s on 4 vCPUs (AMD EPYC).", "Together these used 32 vCPU-minutes."]}}